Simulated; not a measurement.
{"formula": "SrBiS2F", "space_group": "P4/nmm", "property": "surface energy and band edges", "of": {"face": "(1 0 0)", "termination": "SrBiS2F, with SrBiS2F at 2.02 Å beneath it as cut"}, "method": {"name": "r²SCAN+rVV10 on a slab, with HSE06 for the band edges that are marked so", "program": "dft", "known_error": "In our tests on ten faces, ionisation energies were on average 0.4 eV off in HSE06 and 0.8 in r²SCAN, and up to 1.1 and 1.7 too low (MgO), and seven faces' affinities 0.3 and 0.4 eV off on average, and up to 0.9 and 1.2; the surface energy is untested."}, "notes": ["The band edges are the crystal's own, and leave out the face's states in the gap.", "Layers, chains or molecules can stay where the learned potential left them, with forces under the limit, so the outer atoms' moves are unsure.", "The cut breaks 7.1 Bi–S (2.86 Å), 7.1 Sr–S (3.10 Å) and 3.6 Sr–F (2.47 Å) bonds per nm², for the two new faces together.", "The slab is bare and stoichiometric. A learned potential (PET-OMat) chose its cut and starting positions, from which r²SCAN+rVV10 relaxed it, with its middle held. A reconstruction may have been missed.", "The remaining notes are on the crystal's structure and ground state.", "The ground state's two gaps alone don't show whether spin–orbit coupling has inverted the bands.", "Without spin–orbit coupling, the gap in r²SCAN+rVV10 of a compound of Pb, Bi or Po can be far wider than the real one, as it is in PbTe and Bi₂Te₃.", "With spin–orbit coupling a gap in r²SCAN+rVV10 is usually too narrow, unless the bands are inverted, so it needn't be nearer the real one than the gap without."], "caution": "Some of these results are doubtful; see the notes after them.", "values": {"surface_energy_J_per_m2": 0.72, "ionisation_energy_eV": 4.91, "electron_affinity_eV": 3.91, "ionisation_energy_hse06_eV": 5.06, "electron_affinity_hse06_eV": 3.84, "gap_at_face_eV": 0.63, "empty_surface_states_below_conduction_bottom_eV": 0.36, "tensile_surface_stress_averaged_over_directions_N_per_m": 0.2, "outer_atoms_move_out_from_slab_middle_A": {"Sr": -0.22, "Bi": -0.15, "S": {"least": -0.06, "greatest": 0.08}, "F": 0.14}}, "structure": {"origin_choice": 2, "cell": {"a": 4.03, "c": 13.905}, "sites": [["Sr", "2c", 0.25, 0.25, 0.1031], ["Bi", "2c", 0.25, 0.25, 0.6315], ["S", "2c", 0.25, 0.25, 0.3891], ["S", "2c", 0.25, 0.25, 0.81], ["F", "2a", 0.75, 0.25, 0]], "relaxed_in": "r²SCAN+rVV10", "starting_structure": "a measured one from the Crystallography Open Database", "slab": {"atoms": 50, "thickness_A": 20.1, "surface_cell": {"a": 4.03, "b": 13.91, "gamma": 90.0}}}, "ground_state": {"method": "r²SCAN+rVV10", "program": "dft", "energy_above_hull_meV_per_atom": 0, "magnetic_order": "none"}, "notes_on_the_results": {"notes": ["The surface energy isn't converged with thickness: a thinner slab gives 0.63 J/m².", "The values leave out spin–orbit coupling, which takes the crystal's gap from 1.00 to 0.49 eV, and can move both band edges. If it inverts the bands, the real face may have states that cross the gap."]}, "run_times": {"this_property": ["The learned potential PET-OMat, first guess at the structure, which DFT may not use (10 atoms): 11 s on 4 vCPUs (AMD EPYC).", "The learned potential PET-OMat, screening and relaxations of candidate slabs, 3 runs (at most 128 atoms): from 35 s (1 face) to 3.2 min (13 faces) on 16 vCPUs (Intel Xeon), summing to 4.7 min.", "r²SCAN+rVV10 relaxation in a fixed cell (10 atoms, 16 k-points, cell with vacuum, 5 steps): 13 s on 4 vCPUs (AMD EPYC).", "r²SCAN+rVV10 relaxation in a fixed cell, 7 runs (cell with vacuum): from 8 s (20 atoms, 16 k-points, 2 steps) to 57 s (60 atoms, 6 k-points, 6 steps) on 16 vCPUs (AMD EPYC), summing to 4.4 min.", "r²SCAN+rVV10 single point, 8 runs: from 6 s (10 atoms, 50 k-points) to 36 s (40 atoms, 3 k-points, cell with vacuum) on 4 vCPUs (AMD EPYC), summing to 1.8 min.", "r²SCAN+rVV10 single point, 8 runs (cell with vacuum): from 12 s (30 atoms, 10 k-points) to 40 s (60 atoms, 8 k-points) on 16 vCPUs (AMD EPYC), summing to 3.5 min.", "r²SCAN+rVV10 single point with band energies, 4 runs (cell with vacuum): from 9 s (20 atoms, 25 k-points, bands at 23 k-points) to 1.9 min (60 atoms, 8 k-points, bands at 22 k-points) on 16 vCPUs (AMD EPYC), summing to 4.1 min.", "r²SCAN+rVV10 single point with band energies, 2 runs (10 atoms, bands at 1 k-point): 6 s (36 k-points) and 9 s (98 k-points) on 4 vCPUs (AMD EPYC).", "HSE06 single point with band energies (10 atoms, 98 k-points, bands at 1 k-point): 17 s on 16 vCPUs (AMD EPYC).", "HSE06 single point, 4 runs (cell with vacuum): from 8 s (10 atoms, 9 k-points) to 80 s (40 atoms, 3 k-points) on 16 vCPUs (AMD EPYC), summing to 3.4 min.", "Together these used 5.6 vCPU-hours.", "These runs were for 4 cuts of its faces together."]}}